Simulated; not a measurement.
{"series": "Exchange of hydroxide, oxide or water for H₄SiO₄, to give M(VI) with 2 × silicate, at a net charge of −1", "what_changes": "the element M", "about": "These values are gathered from the members' own records, and the series may have further members that aren't given here. A pair of members is compared in the methods that have both. The methods disagree on it if two put it in opposite orders, each by more than any stated margin, and it's otherwise too close to tell if one is within that margin. Signs are counted likewise. A percentage is null where the mean size is within the margin. Agreement between methods doesn't show that they're right.", "quantities": [{"quantity": "log₁₀ K of exchange, with 12 outer waters", "methods_and_checks": ["Single points in def2-TZVPD and SMD water, with any CCSD(T) in a local approximation (DLPNO) and near its basis limit, on B3LYP-D4's structures and vibrations of the lowest forms that a learned potential proposed, at 25 °C. Any CCSD(T) has ωB97M-V's outer waters. All methods share their arrangements, which scatter by about 6 kJ/mol a solute, so small differences between members may be chance. We found too few measured constants of this sort to check it. As a rough guide, this is the check of our binding constants. Against 553 binding constants that were measured, or follow from measured constants, ωB97M-V's values with 12 outer waters were 2.5 powers of ten off on average (50% of their mean size), with a mean error of +1.8.", {"for": ["Mo"], "about": "The local approximation can err more for a metal's oxo ions than for other species. On seven such reactions it was within 0.04 eV of canonical CCSD(T) for four, and off by 1.0, 2.2 and 2.3 powers of ten for the rest, the last being for HMnO₄'s pKa with no outer waters, which it puts at −2.0 against the canonical −4.3 (about 50% off)."}], "members": [{"member": "Mo", "note": "[MoO₃(H₃SiO₄)]⁻ + H₄SiO₄ ⇌ [MoO₂(H₃SiO₄)₂(OH)]⁻.", "ωB97M-V": -3.9, "PBE0-D3(BJ)": -6.4, "r²SCAN-D4": -4.7, "CCSD(T)": -5.0}, {"member": "Te", "note": "[TeO(H₃SiO₄)(OH)₄]⁻ + H₄SiO₄ ⇌ [TeO(H₃SiO₄)₂(OH)₃]⁻ + H₂O.", "ωB97M-V": 1.8, "PBE0-D3(BJ)": 2.2, "r²SCAN-D4": 0.7}, {"member": "W", "note": "[WO₃(H₃SiO₄)]⁻ + H₄SiO₄ + H₂O ⇌ [WO₂(H₃SiO₄)₂(OH)(H₂O)]⁻.", "ωB97M-V": -0.5, "PBE0-D3(BJ)": -5.2, "r²SCAN-D4": -3.0}], "agreement": {"margin": 0.5, "all methods": {"on_each_member's_sign": {"agree": 2, "disagree": 0, "too_close_to_tell": 1}, "on_each_pair's_order": {"agree": 3, "disagree": 0}}, "PBE0-D3(BJ) against ωB97M-V": {"on_each_member's_sign": {"agree": 2, "disagree": 0, "too_close_to_tell": 1}, "on_each_pair's_order": {"agree": 3, "disagree": 0}, "mean_difference": -2.27, "mean_absolute_difference_as_percent_of_the_mean_size": 122.6, "mean_absolute_difference_in_changes_between_members_as_percent_of_their_mean_size": 89.5}, "r²SCAN-D4 against ωB97M-V": {"on_each_member's_sign": {"agree": 2, "disagree": 0, "too_close_to_tell": 1}, "on_each_pair's_order": {"agree": 3, "disagree": 0}, "mean_difference": -1.47, "mean_absolute_difference_as_percent_of_the_mean_size": 71.0, "mean_absolute_difference_in_changes_between_members_as_percent_of_their_mean_size": 29.8}}}, {"quantity": "log₁₀ K of exchange, with no outer waters", "methods_and_checks": ["Single points in def2-TZVPD and SMD water, with any CCSD(T) in a local approximation (DLPNO) and near its basis limit, on B3LYP-D4's structures and vibrations of the lowest forms that a learned potential proposed, at 25 °C. Each species' form was chosen by ωB97M-V, allowing for outer waters, and so needn't be its lowest without them, or in another method. We found too few measured constants of this sort to check it. As a rough guide, this is the check of our binding constants. Against 553 binding constants that were measured, or follow from measured constants, ωB97M-V's values with no outer waters were 9.3 powers of ten off on average (185% of their mean size), with a mean error of +9.3.", {"for": ["Mo", "W"], "about": "The local approximation can err more for a metal's oxo ions than for other species. On seven such reactions it was within 0.04 eV of canonical CCSD(T) for four, and off by 1.0, 2.2 and 2.3 powers of ten for the rest, the last being for HMnO₄'s pKa with no outer waters, which it puts at −2.0 against the canonical −4.3 (about 50% off)."}], "members": [{"member": "Mo", "note": "[MoO₃(H₃SiO₄)]⁻ + H₄SiO₄ ⇌ [MoO₂(H₃SiO₄)₂(OH)]⁻.", "ωB97M-V": -6.1, "PBE0-D3(BJ)": -6.7, "r²SCAN-D4": -5.4, "LC-ωPBE-D3(BJ)": -5.9, "CCSD(T)": -7.2}, {"member": "Te", "note": "[TeO(H₃SiO₄)(OH)₄]⁻ + H₄SiO₄ ⇌ [TeO(H₃SiO₄)₂(OH)₃]⁻ + H₂O.", "ωB97M-V": 0.6, "PBE0-D3(BJ)": 1.0, "r²SCAN-D4": 0.8, "LC-ωPBE-D3(BJ)": 1.3}, {"member": "W", "note": "[WO₃(H₃SiO₄)]⁻ + H₄SiO₄ ⇌ [WO₂(H₃SiO₄)₂(OH)]⁻.", "ωB97M-V": -0.2, "PBE0-D3(BJ)": -0.8, "r²SCAN-D4": 0.3, "LC-ωPBE-D3(BJ)": 0.0}]}, {"quantity": "the product's shortest bond from the centre to that ligand, in Å", "methods_and_checks": ["B3LYP-D4 in C-PCM water, with no outer waters. Each species' form was chosen by ωB97M-V, allowing for outer waters, and so needn't be its lowest without them, or in another method."], "members": [{"member": "Mo", "note": "In [MoO₂(H₃SiO₄)₂(OH)]⁻.", "B3LYP-D4": 1.975}, {"member": "Te", "note": "In [TeO(H₃SiO₄)₂(OH)₃]⁻.", "B3LYP-D4": 1.984}, {"member": "W", "note": "In [WO₂(H₃SiO₄)₂(OH)]⁻.", "B3LYP-D4": 1.985}]}]}